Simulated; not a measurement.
{"formula": "Y2Ni9Ga", "space_group": "Cmmm", "property": "relaxed structure and formation energy", "method": {"name": "r²SCAN", "program": "dft", "known_error": "On magnetic metals in our tests, it missed measured formation enthalpies by 0.08 eV per atom and volumes by 2% on average. Its competing phases and elements may have used any of our builds. Put on one zero, their energies agreed within 0.13 meV per atom in nine of ten, but about one magnetic run in fifty ended in another state."}, "notes": ["A learned potential took the relaxation's first steps, and DFT finished it. No distortion of lower symmetry was looked for, except any that an order of spins or orbitals brings, so the crystal may be unstable against one.", "The hull is built from a list of measured and predicted phases of these elements, in the same method. Most of those were relaxed by a learned potential and then loosely by DFT, which in a few left the potential's cell as it was.", "In our tests the cohesive energies of 22 transition metals missed by 0.4 eV per atom on average, and a compound carries its elements' errors in proportion.", "The states at the Fermi level are averaged over about 0.1 eV.", "A label such as Ni1 counts that element's sites, in the structure's order.", "The formation energy is relative to hcp Y (ferromagnetic in r²SCAN, unlike the real metal; the moments lower that metal by about 40 meV per Y atom), ferromagnetic fcc Ni and α-Ga.", "Our list of phases has no other structure of this formula, so none was compared."], "caution": "Some of these results are doubtful; see the notes after them.", "structure": {"cell": {"a": 4.883, "b": 8.389, "c": 7.909}, "sites": [["Y", "4k", 0, 0, 0.2375], ["Ni", "2b", 0.5, 0, 0], ["Ni", "4e", 0.25, 0.25, 0], ["Ni", "4f", 0.25, 0.25, 0.5], ["Ni", "8n", 0, 0.3312, 0.2483], ["Ga", "2c", 0.5, 0, 0.5]], "relaxed_in": "r²SCAN", "before_relaxation": {"source": "a calculated one, made by putting other elements into a structure from the Materials Project or the Crystallography Open Database and relaxing it with the learned potential PET-OMat", "space_group": "Cmmm", "cell": {"a": 4.917, "b": 8.428, "c": 7.971}, "sites": [["Y", "4k", 0, 0, 0.2372], ["Ni", "2b", 0.5, 0, 0], ["Ni", "4e", 0.25, 0.25, 0], ["Ni", "4f", 0.25, 0.25, 0.5], ["Ni", "8n", 0, 0.3319, 0.2485], ["Ga", "2c", 0.5, 0, 0.5]]}}, "values": {"formation_energy_eV_per_atom": -0.375, "energy_above_hull_meV_per_atom": 4, "cohesive_energy_eV_per_atom": 4.79, "band_gap_eV": 0.0, "states_at_fermi_level_per_eV_per_atom": 0.72, "unenhanced_sommerfeld_coefficient_mJ_per_K2_per_mol_of_atoms": 1.69, "density_g_per_cm3": 7.95, "volume_Å3_per_atom": 13.5, "magnetic_order": "ferromagnetic", "kind_of_order_is_decided_in_this_method": true, "net_moment_μB_per_formula_unit": 1.88, "dimensions_of_bonding": 3, "is_polar": false, "nearest_neighbours_Å": {"Ni–Ni": 2.41, "Ni–Ga": 2.43, "Y–Ni": 2.78}, "neighbours": {"Y": "16 Ni at 2.78 to 3.19 Å and 2 Ga at 3.21 Å", "Ni1": "8 Ni (4 at 2.42 and 4 at 2.43 Å) and 4 Y at 3.08 Å [icosahedron]", "Ni2": "8 Ni (4 at 2.41, 2 at 2.43 and 2 at 2.44 Å) and 4 Y at 3.07 Å [icosahedron]", "Ni3": "2 Ga at 2.43 Å, 6 Ni (4 at 2.43 and 2 at 2.44 Å) and 4 Y at 3.19 Å [icosahedron]", "Ni4": "8 Ni (5 at 2.41 to 2.43 and 3 at 2.80 to 2.83 Å), 1 Ga at 2.44 Å and 3 Y (1 at 2.78 and 2 at 2.82 Å)", "Ga": "8 Ni (4 at 2.43 and 4 at 2.44 Å) and 4 Y at 3.21 Å [icosahedron]"}, "shortest_distances_of_other_pairs_Å": {"Y–Y": 3.76}, "lowest_mixture_of_other_formulas": [{"formula": "YNi5", "space_group": "P6/mmm", "share_of_atoms": 0.5, "formation_energy_eV_per_atom": -0.292, "structure_is_from": "the Materials Project"}, {"formula": "YNi4Ga", "space_group": "Cmmm", "share_of_atoms": 0.5, "formation_energy_eV_per_atom": -0.466, "structure_is_by_analogy": true}], "energy_above_that_mixture_meV_per_atom": 4}, "notes_on_the_results": {"notes": ["The relaxed crystal is itself among the listed phases, one built by analogy with a form of La₂Ni₉Al.", "DFT often gives a metal weak moments that the real one lacks, so this one's may not be real."]}, "run_times": {"relaxation_and_ground_state": ["r²SCAN single point, 2 runs (12 atoms): 16 s (75 k-points, spin-polarised) and 23 s (288 k-points, light settings) on 4 vCPUs (AMD EPYC).", "r²SCAN single point, 12 runs (12 atoms): from 9 s to 26 s (both of those: 288 k-points, spin-polarised, light settings) on 16 vCPUs (AMD EPYC), summing to 2.8 min.", "r²SCAN relaxation, 2 runs (12 atoms, 256 k-points, 5 steps): 14 s and 19 s (spin-polarised) on 16 vCPUs (AMD EPYC).", "r²SCAN single point with band energies (12 atoms, 600 k-points, bands at 244 k-points, spin-polarised): 40 s on 16 vCPUs (AMD EPYC).", "Together these used 67 vCPU-minutes."]}}